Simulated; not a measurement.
{"film": "amorphous In–Zn oxide (In:Zn = 2:1)", "defect": "an oxygen vacancy", "series": "Oxygen vacancies in amorphous In–Zn oxide (In:Zn = 2:1), from site to site", "method": "Plane-wave PAW DFT in our DFT code, at the one k-point (¼, ¼, ¼) and at the film's own fixed lattice. r²SCAN found the structures, with the middle of a smooth cutoff at 330 eV in the searches and then at 540 eV. HSE06, DD-PBE0 and HISS are single points at those structures, at 510 eV. DD-PBE0 has 1/ε∞ = 0.246 of exact exchange, by the film's calculated ε∞, and HISS is a double range-separated hybrid. An even number of electrons was relaxed without spin, and then tested for a lower magnetic state in r²SCAN, but in the hybrids only at saddles with a narrow gap. \"HSE06, relaxed\" is no single point, but has each structure converged again in HSE06. At each charge DFT relaxed starting structures about the site, and for a full shell that stayed there a learned potential proposed more. The lowest form at the site was taken, which needn't be the lowest in the cell. Where hops were searched, it then settled, step by step, into any lower minimum that it reaches with its electrons kept, either over less than 0.2 eV or, if that minimum is no hop away, by a way no higher than its lowest hop. Values are for the settled form unless they say otherwise. A vacancy lies at that O site of the perfect film which is left over when all O are matched to those by the least movement, so it can move while trapped electrons stay on some of the same metals. An ionised one often settles at another site, and its main level then includes that move. Annealing, which wasn't done, would let an ionised one find lower sites and the glass close up further about it, and so raise its levels. A formation energy has the Fermi level at the conduction edge, counts O from ½O₂ and H from ½H₂ at rest, and has Kumagai and Oba's correction for a charge's images. A level (q/q′) is the Fermi level at which those charges tie. Levels are counted from the same method's conduction edge in the perfect cell, with its atoms at rest, so a negative one is in the gap and a positive one in the band. That edge is at Γ, from a 2×2×2 mesh. Electrons that spread over more than a quarter of the atoms are the band's, and give no value. Atoms' shares and charges, lengths and harmonic wavenumbers are r²SCAN's. A free energy adds the ideal gas and three modes for each atom that comes or goes, and no other change in the film's vibrations or edges. To see whether the glass itself had relaxed, each full shell's form was undone, with any missing O put back in the best of up to 25 holes. A form one hop away wasn't, and may include such a gain. It's the end of one of the lowest few hops, and others may end lower. In, Ga and Zn count as bonded to O within 2.65, 2.35 and 2.5 Å, and to H within 2.45, 2.2 and 2.25. A bond to O is broken or made if it passes that by 0.15 Å on both sides. Coordinates are in Å from the O, the vacant site, the H or the middle of two H.", "film's_making": "The film is modelled by 8 cubic, periodic and stoichiometric cells of 168 atoms, with no surface and no hydrogen of their own. A learned potential cooled each from a melt, at 30 K/ps from 1,900 to 700 K, at no pressure. Most compositions were cooled more slowly, but those like this one then tend to crystallise. r²SCAN relaxed the cells to zero pressure, though a cube keeps a shear stress of about 1 GPa, and aged them: it put a vacancy (neutral, and +2) or a proton at each O, or a hydride beside each metal atom, relaxed, undid that and relaxed again, and kept any form that was over 0.04 eV lower with no O–O or metal–metal bond. A wider search can still find lower ones. A sputtered or ALD film isn't made so, and its structure may differ.", "known_errors": "At 34 sites r²SCAN's search was repeated with twice the effort and another seed. Of their 60 forms, 49 kept their energy within 0.05 eV. Seven came out lower, by up to 0.4 eV (about 30% of r²SCAN's gap), and four higher, by up to 0.75. Forms in five compositions were relaxed again in cells eight times as large, in r²SCAN at the lower cutoff and with no new search. Some bare vacancies then gave their electrons to the band, and fell by 0.4 to 1.5 eV (30% of r²SCAN's gap or more), so the small cell can hold forms that a film wouldn't. They were all three neutral ones whose filled level lay within 0.3 eV of the conduction edge, three of 13 from there to 0.7, and seven of nine at +1 within 0.6, but none of 13 deeper forms. With electrons kept at the defect, 39 levels moved by 0.05 eV (root mean square; 4% of that gap), and 81 formation energies by 0.06, but 20 others, in which more than five atoms move over 0.5 Å, by 0.18 (15%). At the same structures, 16 r²SCAN levels differed in VASP by 0.04 eV, and 40 formation energies by 0.07 (root mean squares; 3 and 5% of the gap). From each method's conduction edge, 29 levels lay on average 0.57 eV higher in r²SCAN than in the RPA with G₀W₀'s edge, and 0.40 higher in HSE06 (19 and 14% of G₀W₀'s gap). DD-PBE0's and HISS's differed from the RPA's by 2 and 5% of it (root mean squares), though their gaps are 17% wider. Where the ionised vacancy barely stays at its site, how far it settles depends on the search. ", "lab_check": "We found no measured thermodynamic level or formation energy of this defect in an amorphous film, so those and their trends with composition are unchecked. In crystalline ZnO, each method makes the vacancy deep, with no stable +1 charge, as is observed. Its filled level's depth there was 32% (1.0 eV) less than its absorption peak's energy in HSE06, which misses our bar of 0.8 eV, and 9 to 11% less in DD-PBE0 and HISS. With no bar set, 53 neutral vacancies' filled levels in amorphous InGaZnO₄ were compared with the mean optical depths of states in two sorts of transistor, which were put down to vacancies only by comparison with DFT. On average HSE06's were 17 and 31% too shallow, DD-PBE0's 36 and 13% too deep, and HISS's within 15%. HSE06's gap of amorphous InGaZnO₄ is 21% under measured ones, and DD-PBE0's and HISS's are 8 to 9% over.", "cell": {"atoms": "In48 Zn24 O96", "side_Å": 13.05, "film's_density_g/cm³": 6.48}, "site": "cell 1, site 108 (In2Zn2), an O that was chosen at random, apart from its cell's others", "that_O_in_the_perfect_film": {"its_metals_(and_how_many_O_each_has)": "Zn at 1.96 Å (4 O), Zn at 2.04 Å (4 O), In at 2.13 Å (5 O), In at 2.20 Å (5 O)", "Bader_charge_e": -1.29, "electron's_potential_energy_over_the_mean_at_O_eV": -0.21, "atoms_within_3.5_Å_xyz": "O 0.00 0.00 0.00; Zn -1.69 0.99 -0.06; Zn 0.09 -1.12 1.71; In 0.52 -1.32 -1.59; In 1.81 1.24 -0.12; O 2.39 -0.48 -1.22; O 1.07 2.38 1.41; O 1.74 -2.12 1.34; O -1.11 2.60 -1.20; O -1.57 -2.16 1.53; O -1.57 2.23 1.48; O -1.32 -2.38 -1.58; O -3.15 -0.24 0.36; Zn -2.62 -2.03 -0.23; Zn -0.31 1.66 2.89; O -0.44 -0.22 3.35; Zn -0.36 3.44 0.49"}, "cell's_gap_eV": {"r²SCAN": 0.94, "HSE06": 1.98, "DD-PBE0": 2.62, "HISS": 2.84, "HSE06, relaxed": 2.05}, "calculated_static_permittivity_in_the_correction": 14.2, "charges": [{"charge": "+2", "starting_structures": "27, of which 7 went to another place or bonding", "has_settled_at_another_O_site": {"its_metals_(and_how_many_O_each_has)": "Zn at 1.93 Å (4 O), Zn at 2.03 Å (4 O), Zn at 2.05 Å (4 O), In at 2.22 Å (6 O)", "Bader_charge_e": -1.28, "electron's_potential_energy_over_the_mean_at_O_eV": 0.05}, "from_the_chosen_site_Å": 3.07, "film's_change": {"furthest_move": "O by 1.88 Å", "move_over_0.5_Å": "3 O and 2 Zn", "bonds_broken": "1 In–O and 4 Zn–O", "bonds_made": "2 In–O and 3 Zn–O"}, "atoms_within_3.5_Å_xyz": "O 0.99 -1.59 0.04; Zn -0.76 -1.62 0.88; Zn 1.36 -0.27 -1.43; Zn 0.76 0.93 1.93; O -0.53 -0.32 2.41; O -2.22 -1.05 -0.47; In -2.48 0.95 -0.09; O -0.46 -0.84 -2.80; O 3.12 0.41 -0.29; O -1.56 2.72 0.48; O 1.29 1.48 -2.59; O 1.60 2.46 1.42; In 2.95 -1.19 1.01; O -1.97 1.71 -2.20; O 2.14 -0.28 2.65", "formation_energy_eV": {"r²SCAN": 2.11, "HSE06": 2.16, "DD-PBE0": 2.75, "HISS": 3.07, "HSE06, relaxed": 2.25}, "of_which_the_images'_correction_in_r²SCAN_eV": 0.34, "a_lower_form_one_hop_away": {"hop": "the vacancy moves", "barrier_in_r²SCAN_eV": 0.83, "formation_energy_eV": {"r²SCAN": 2.03, "HSE06": 2.11, "DD-PBE0": 2.7, "HISS": 3.1, "HSE06, relaxed": 2.21}}, "formation_energy_at_the_chosen_site,_before_it_settles_eV": {"r²SCAN": 2.49, "HSE06": 2.67, "DD-PBE0": 3.26, "HISS": 3.74}}, {"charge": "+1", "starting_structures": "5, of which 4 gave electrons to the conduction band", "trapped_electrons": {"of_the_highest_filled_level": "In with 3 O has 25% (and gains 0.53 e), Zn with 4 O has 10% (and gains 0.14 e)", "closest_of_those_metals": "In–Zn at 2.90 Å, against 3.54 in the perfect film"}, "film's_change": {"furthest_move": "Zn by 1.20 Å", "move_over_0.5_Å": "2 Zn, 1 In and 2 O", "bonds_broken": "1 In–O and 2 Zn–O", "bonds_made": "2 Zn–O"}, "trapped_electrons'_Kohn–Sham_level_eV": {"r²SCAN": -0.57, "HSE06": -1.17, "DD-PBE0": -1.8, "HISS": -1.79, "HSE06, relaxed": -1.16}, "formation_energy_eV": {"r²SCAN": 3.72, "HSE06": 3.69, "DD-PBE0": 4.0, "HISS": 4.43, "HSE06, relaxed": 3.74}, "of_which_the_images'_correction_in_r²SCAN_eV": 0.11}, {"charge": "0", "starting_structures": "35, of which 10 gave electrons to the conduction band", "trapped_electrons": {"of_the_highest_filled_level": "In with 3 O has 22% (and gains 0.85 e), Zn with 4 O has 11% (and gains 0.21 e)", "closest_of_those_metals": "In–Zn at 2.70 Å, against 3.54 in the perfect film"}, "film's_change": {"furthest_move": "Zn by 1.19 Å", "move_over_0.5_Å": "2 Zn, 1 In and 1 O", "bonds_broken": "1 In–O and 2 Zn–O", "bonds_made": "2 Zn–O"}, "atoms_within_3.5_Å_xyz": "In -0.09 -0.48 -1.61; Zn -1.90 1.09 -0.38; O 1.98 -0.60 -1.00; In 1.97 1.35 -0.24; Zn 0.16 -1.43 2.11; O 1.06 2.22 1.34; O -1.58 2.09 1.36; O -1.54 -2.14 1.56; O -1.29 -2.29 -1.59; O 1.72 -2.23 1.42; O -3.19 -0.29 0.41; Zn -0.34 1.60 2.84; O -1.10 2.83 -1.26; Zn -2.61 -2.05 -0.21; Zn -0.35 3.40 0.48", "trapped_electrons'_Kohn–Sham_level_eV": {"r²SCAN": -0.34, "HSE06": -0.89, "DD-PBE0": -1.51, "HISS": -1.37, "HSE06, relaxed": -0.97}, "formation_energy_eV": {"r²SCAN": 3.58, "HSE06": 3.3, "DD-PBE0": 3.32, "HISS": 3.7, "HSE06, relaxed": 3.31}}], "level_(+2/0)_from_the_conduction_edge_eV": {"r²SCAN": 0.73, "HSE06": 0.57, "DD-PBE0": 0.28, "HISS": 0.32, "HSE06, relaxed": 0.53}, "that_level_with_the_lower_forms_one_hop_away_eV": {"r²SCAN": 0.78, "HSE06": 0.6, "DD-PBE0": 0.31, "HISS": 0.3, "HSE06, relaxed": 0.55}, "stable_charge_at_the_conduction_edge,_before_any_hop": {"r²SCAN": "+2", "HSE06": "+2", "DD-PBE0": "+2", "HISS": "+2", "HSE06, relaxed": "+2"}, "those_methods_agree_on_it": true, "levels_with_every_charge_at_the_chosen_site_eV": {"(+2/0)": {"r²SCAN": 0.55, "HSE06": 0.32, "DD-PBE0": 0.03, "HISS": -0.02}, "(+2/+1)": {"r²SCAN": 1.24, "HSE06": 1.03, "DD-PBE0": 0.75, "HISS": 0.69}, "(+1/0)": {"r²SCAN": -0.15, "HSE06": -0.39, "DD-PBE0": -0.68, "HISS": -0.73, "HSE06, relaxed": -0.43}}, "correlation_energy_U_there,_the_second_electron's_level_less_the_first's_eV": {"r²SCAN": -1.38, "HSE06": -1.42, "DD-PBE0": -1.43, "HISS": -1.42}, "notes": ["At charge +1, in r²SCAN, the highest filled level lies over the conduction edge or within 0.6 eV of it, so in a larger cell the band may take its electrons."], "note_on_the_runs": "A run of rough relaxations has up to four, with the time of all and the steps of the longest.", "run_times": ["rough r²SCAN relaxations of a search, in our DFT code, 21 runs (167 to 168 atoms): 58 to 503 s each on 4 vCPUs (AMD EPYC, Intel Xeon).", "relaxations with a learned potential, and not DFT, 2 runs (167 atoms): 5 to 14 s each on one shared H100.", "rough r²SCAN relaxations of a search, in our DFT code, 29 runs (167 to 168 atoms): 57 to 758 s each on 8 vCPUs (AMD EPYC, Intel Xeon).", "r²SCAN relaxation and single point, in our DFT code, 6 runs (167 to 168 atoms): 168 to 467 s each on 8 vCPUs (AMD EPYC).", "single points in HSE06, DD-PBE0, HISS, with the search for lower states, in our DFT code, 5 runs (167 to 168 atoms): 37 to 166 s each on one H200.", "HSE06 relaxation and single point, in our DFT code, 5 runs (167 to 168 atoms): 21 to 50 s each on one H200.", "the molecule O₂ in each method, in our DFT code (2 atoms): 246 s on 8 vCPUs (AMD EPYC).", "r²SCAN force constants by finite differences, in our DFT code (168 atoms): 168 s on 8 vCPUs (AMD EPYC).", "single points in r²SCAN, HSE06, DD-PBE0, HISS, with the search for lower states, in our DFT code (168 atoms): 126 s on one H200.", "single points in HSE06, with the search for lower states, in our DFT code (168 atoms): 40 s on one H200."]}